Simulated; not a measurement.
{"step": "SiH4* → SiH3* + H*", "covered_by": "PF3*, 7 in the cell, or 4.4 a nm²", "face": "MnP-type RhSi(011)", "about": "Part of a network of reactions for the thermal atomic layer deposition of RhSi on itself. The slab was cut from the crystal at rev-vdW-DF2's lattice (a = 5.570, b = 3.107, c = 6.393 Å), and is 7.0 Å thick, with its lowest 50% of atoms held and Si outermost. In rev-vdW-DF2 it had the lowest surface energy of 38 endings of 9 low-index faces that aren't polar, each in its smallest cell, at chemical potentials midway between those of the film's equilibria with its two neighbouring solids. In rev-vdW-DF2's tests of this slab with Cl, CO and an adatom, a finer k-mesh than the energies' moved an energy of adsorption by up to 0.02 eV (1.2%), and more held layers by 0.05 eV (3.8%), where the percentages are of those energies' mean size. The film is taken to be this form of the crystal, though it may grow in another, or be amorphous.", "method": "Plane-wave PAW DFT in our DFT code. rev-vdW-DF2 made the structures and vibrations, from starts that learned potentials proposed, and r²SCAN+rVV10, optB88-vdW and RPBE are single points on those structures. optB88-vdW is close kin to rev-vdW-DF2, so their agreement shows little. RPBE has no dispersion, so it binds large fragments too weakly, to the slab and to each other. A star marks what is adsorbed. Energies are electronic, with no zero-point energy unless they say so. PET-MAD ran with D3 dispersion. The slab is Rh48Si48, with its lowest 48 atoms held, in a cell of 1.58 nm² by 25 Å, with a dipole correction. Its k-mesh is 2×2 shifted for structures and 2×2 shifted for energies, which are extrapolated from a Gaussian smearing of 0.2 eV. Each energy had a search for lower electronic states. rev-vdW-DF2's also tested for a magnet, and the other methods have spin only where it found one. In a bond or a structure the slab's atoms are marked (s) and the layer's (l), and z is from the slab's highest atom under the layer alone. Atoms count as bonded within 1.22 times the sum of their covalent radii plus 0.1 Å, and hollows of different stacking aren't told apart. Wavenumbers are with the slab held still, so by the reduced mass the stretch of a bond to one of its atoms is too low, by up to about half where that atom is much the lighter. The layer is held still too, so the stretch of a heavy atom's bond to one of its light atoms can be several times too low. The layer's copies are spectators, and whatever the equation names is added to them. Every structure has that same count, which stay whole on the slab but are arranged anew, and its energy is taken against the layer alone, as its own search arranged it, which needn't be the lowest way. What is added can squeeze the spectators into the rest of a small cell, which can cost more than on a wide face at this coverage. Only a metal atom that is added, bare or in a complex, may bond to spectators, and not if one of its ligands is their like. Any other bond to one counts as another species, and so as another step. Whether such a layer would form, or last at a process's temperature, isn't tested here. Each reactant and product is at its lowest found, in a cell of its own with the whole layer. But SiH4* was sought by landing the free molecule, so a lower form may lie behind a barrier. A path may pass through such a form, and the values still count from the given one.", "the_layer_alone_in_rev-vdW-DF2": {"copies_by_their_bonds": {"P to 1 Rh": 7}}, "search": "The learned potential PET-MAD began 18 scans and 40 guesses with the bonds half made, tried tops in 64 further arrangements of the spectators, and refined the lowest. DFT tried 4 of its lowest paths, and a lower one may exist. Moves between sites, of the spectators too, are taken to be faster than the step.", "known_errors": ["Against 15 barriers of small molecules on Ru, Rh, Ir and NiAl, derived from measurements (three are those of functionals that match molecular beams, one of them RPBE), the mean absolute error was 0.41 eV (46% of the mean size) in rev-vdW-DF2, 0.50 (55%) in r²SCAN+rVV10, 0.35 (39%) in optB88-vdW and 0.16 (18%) in RPBE. On average rev-vdW-DF2 put the 7 from the gas 0.56 eV (77%) too low, the 5 splittings on the surface 0.29 eV (31%) too low and the 3 recombinations 0.28 eV (22%) too high. In rev-vdW-DF2, 29 differences between them of over 0.2 eV (0.87 on average) were 58% off, and 86% had the right sign. So rev-vdW-DF2 missed our pass mark (0.2 eV and 25%, with differences under 50% off and 85% right in sign). RPBE met it. Trends between faces are barely tested. No measured case had a halogen, a precursor or a large ligand, or was on Mo or a silicide.", "That check is of clean faces. Among spectators only two values were checked, water's binding among O on Ru and CO's barrier to burning among O on Rh (with 0.44 of a layer, against the measured 0.5), and the mean absolute error was 0.18 eV (20% of the mean size) in rev-vdW-DF2, 0.33 (37%) in r²SCAN+rVV10, 0.18 (21%) in optB88-vdW and 0.27 (30%) in RPBE. These are too few for a pass.", "A lower arrangement may exist. A fragment that is no step's reactant has seldom had such a start.", "Of 161 random states and tops on covered faces, a search twice as long from another seed found one lower by over 0.1 eV for 29 (18%), by 1.12 eV at most, and only a higher one for 25. It found one for 1 of the 2 that had none.", "In 14 random cases with no spin in the narrower cells, VASP's r²SCAN+rVV10 gave the saddles' heights over their two ends within 0.008 eV of this program's on average (1.0% of their mean size), and 0.04 eV at worst."], "outcome": "In DFT a rough band between a minimum of the reactants and one of the products showed no saddle above both, so the top is the highest minimum on it.", "top_above_the_reactants_eV": {"covered": {"rev-vdW-DF2": 0.01, "r²SCAN+rVV10": -0.11, "optB88-vdW": 0.09, "RPBE": 0.52, "range": "0.63 eV, 345% of their mean size (0.20 eV without RPBE)"}, "clean": {"rev-vdW-DF2": 0.09, "r²SCAN+rVV10": 0.12, "optB88-vdW": 0.05, "RPBE": 0.05}}, "top_above_the_free_molecule_eV": {"covered": {"rev-vdW-DF2": -0.23, "r²SCAN+rVV10": -0.37, "optB88-vdW": -0.26, "RPBE": 0.64, "range": "1.01 eV, 269% of their mean size (0.14 eV without RPBE)", "signs": "differ, but only by RPBE's"}, "clean": {"rev-vdW-DF2": -0.33, "r²SCAN+rVV10": -0.38, "optB88-vdW": -0.32, "RPBE": 0.19}}, "top_above_the_products_eV": {"covered": {"rev-vdW-DF2": 0.45, "r²SCAN+rVV10": 0.67, "optB88-vdW": 0.37, "RPBE": 0.24, "range": "0.43 eV, 99% of their mean size (0.30 eV without RPBE)"}, "clean": {"rev-vdW-DF2": 1.1, "r²SCAN+rVV10": 1.25, "optB88-vdW": 1.02, "RPBE": 1.0}}, "reaction_energy_eV": {"covered": {"rev-vdW-DF2": -0.44, "r²SCAN+rVV10": -0.78, "optB88-vdW": -0.29, "RPBE": 0.28, "range": "1.06 eV, 237% of their mean size (0.49 eV without RPBE)", "signs": "differ, but only by RPBE's"}, "clean": {"rev-vdW-DF2": -1.01, "r²SCAN+rVV10": -1.13, "optB88-vdW": -0.97, "RPBE": -0.95}}, "rise_of_the_top_from_the_clean_face_eV": {"rev-vdW-DF2": 0.09, "r²SCAN+rVV10": 0.02, "optB88-vdW": 0.05, "RPBE": 0.45, "range": "0.43 eV, 282% of their mean size (0.07 eV without RPBE)", "signs": "too near zero to tell"}, "rates": {"about": "By transition-state theory, at kT/h over the highest in free energy of the top and the two sides, with no tunnelling, diffusion or count of equivalent paths. Where two fragments meet, a constant is per site, and is to be multiplied by both coverages. The adsorbate's atoms vibrate harmonically on a rigid slab, with imaginary modes and those under 50 cm⁻¹ raised to that, which understates the entropy of what is loosely bound. They leave out the layer's own vibrations and the entropy of its arrangements.", "°C": [200, 300, 400], "forward": {"rev-vdW-DF2_zero_point_change_to_the_top_eV": 0.02, "rev-vdW-DF2_prefactor_over_the_top_at_300_°C_per_s": "4.7e+11", "log10_rate_constant_per_s": {"rev-vdW-DF2": [11.3, 11.4, 11.4], "r²SCAN+rVV10": [12.6, 12.4, 12.3], "optB88-vdW": [10.5, 10.7, 10.9], "RPBE": [5.9, 6.9, 7.7], "range": [6.7, 5.5, 4.6], "range_without_RPBE": [2.1, 1.7, 1.4]}}, "backward": {"rev-vdW-DF2_zero_point_change_to_the_top_eV": 0.0, "rev-vdW-DF2_prefactor_over_the_top_at_300_°C_per_s": "1.1e+14", "log10_rate_constant_per_s": {"rev-vdW-DF2": [9.1, 10.1, 10.8], "r²SCAN+rVV10": [6.8, 8.2, 9.2], "optB88-vdW": [10.0, 10.8, 11.4], "RPBE": [11.4, 12.0, 12.4], "range": [4.6, 3.8, 3.2], "range_without_RPBE": [3.2, 2.6, 2.2]}}, "from_the_gas": {"about": "Of an ideal gas that is trapped at every collision, and then either leaves or takes this step, on 15 sites a nm². It assumes a free way to where the path begins, which may be a ready hole in the layer, so the real chance may be orders of magnitude lower.", "collisions_per_site_and_s_at_10_Pa": [14000.0, 13000.0, 12000.0], "log10_chance_per_collision_if_the_way_in_is_free": {"rev-vdW-DF2": [-0.7, -0.8, -0.9], "r²SCAN+rVV10": [-0.1, -0.1, -0.2], "optB88-vdW": [-0.5, -0.6, -0.7], "RPBE": [-10.0, -8.5, -7.4], "range": [9.9, 8.4, 7.2], "range_without_RPBE": [0.6, 0.7, 0.7]}}}, "in_rev-vdW-DF2": {"apart": {"SiH4*": "it lies clear of the slab", "H*": "H to 1 Si", "SiH3*": "Si to 1 Rh and 1 Si; H to 1 Si"}, "along_the_path": {"before": {"eV_against_the_top_on_the_structures_mesh": 0.0, "parting_Si1–H3_Å": 1.6, "bonded": "Si to 1 Rh; H to 1 Rh"}, "top": {"eV_against_the_top_on_the_structures_mesh": 0.0, "parting_Si1–H3_Å": 1.6, "bonded": "Si to 1 Rh; H to 1 Rh"}, "after": {"eV_against_the_top_on_the_structures_mesh": -0.27, "parting_Si1–H3_Å": 2.44, "bonded": "Si to 1 Rh and 1 Si; H to 2 Rh; H to 1 Si"}}, "at_the_top": {"bonds_to_the_slab_Å": {"Si1–Rh(s)": [2.82], "H3–Rh(s)": [1.78]}, "own_bonds_Å": {"Si1–H2": 1.48, "Si1–H3": 1.6, "Si1–H4": 1.49, "Si1–H5": 1.49}, "bader_charge_e": 0.12, "bader_charges_e": {"Si1": 2.54, "H2": -0.63, "H3": -0.54, "H4": -0.64, "H5": -0.61}, "work_function_eV": {"the_layer_alone": 5.37, "with_it": 5.23}, "wavenumbers_cm-1": "53 126 128 294 361 485 666 854 906 937 1272 1539 2177 2196 2259", "to_the_nearest_spectators_Å": ["H2–F(l) 2.36", "H4–F(l) 2.46", "Si1–F(l) 2.98"], "structure_Å": "Si1 0.00 0.00 2.50; H2 0.44 1.37 2.85; H3 0.67 -0.59 1.17; H4 -1.48 -0.13 2.60; H5 0.64 -0.98 3.43; Rh(s) 0.12 0.24 -0.30; F(l) -0.72 3.42 2.79; F(l) -3.90 -0.39 2.96; F(l) 2.96 0.37 2.50"}}, "notes": ["SiH4* is bound differently on the clean face (Si to 1 Rh; H to 1 Rh), so the two faces' values are of unlike states.", "Where a top lies below the reactants or the products, the barrier is only the rise to the higher of those.", "In RPBE the reactant lies above the free molecule at this structure, so barriers and rates from that state mean little there."], "doubts": ["The barrier to getting through the layer from the gas has no estimate here, and may be what limits this step.", "Some of these results are doubtful; see the notes after them."], "notes_on_the_results": {"doubts": ["In rev-vdW-DF2 2 of 5 starts of SiH4* didn't stay as they were. The lowest of those became SiH3* + H*, 0.25 eV below the given state, which may be short-lived.", "On PET-MAD 6 of 56 starts of SiH4* broke up, so it may split where it reaches the slab, as most of those starts put it in a ready hole in the layer. Its state is only the lowest that stayed whole.", "In rev-vdW-DF2 1 of 5 starts of SiH3* on the clean face didn't stay as they were. The lowest of those became SiH2* + H*, 0.12 eV below the given state, which may be short-lived."]}, "run_times": ["a search for a fragment's layers with the learned potential PET-MAD (144 atoms): 4,945 s on 16 vCPUs (AMD EPYC).", "anneals by molecular dynamics, and relaxations with a learned potential, and not DFT (124 atoms): 67 s on one shared H100.", "relaxations with a learned potential, and not DFT (124 atoms): 1 s on one shared H100.", "rev-vdW-DF2 relaxation of a slab in our DFT code, 5 runs (124 atoms): 134 to 338 s each on 16 vCPUs (AMD EPYC, Intel Xeon).", "rev-vdW-DF2 single point on a slab in our DFT code, with a search for lower electronic states, 3 runs (124 to 129 atoms): 97 to 1,458 s each on 16 vCPUs (AMD EPYC, Intel Xeon).", "a search for a fragment's poses with the learned potential PET-MAD (101 atoms): 139 s on 16 vCPUs (AMD EPYC).", "a search for a step's saddles with the learned potential PET-MAD, 2 runs (101 to 129 atoms): 1,566 to 2,793 s each on 16 vCPUs (AMD EPYC, Intel Xeon).", "a search for a fragment's poses among spectators with the learned potential PET-MAD (129 atoms): 985 s on 16 vCPUs (Intel Xeon).", "rev-vdW-DF2 search for a saddle and its ends in our DFT code, with the learned potential PET-MAD choosing the steps (129 atoms): 6,259 s on 16 vCPUs (Intel Xeon).", "r²SCAN+rVV10 single point on a slab in our DFT code, with a search for lower electronic states, 2 runs (124 to 129 atoms): 180 to 600 s each on 16 vCPUs (AMD EPYC, Intel Xeon).", "optB88-vdW single point on a slab in our DFT code, with a search for lower electronic states, 2 runs (124 to 129 atoms): 48 to 60 s each on 16 vCPUs (AMD EPYC).", "RPBE single point on a slab in our DFT code, with a search for lower electronic states, 2 runs (124 to 129 atoms): 39 to 81 s each on 16 vCPUs (AMD EPYC, Intel Xeon).", "rev-vdW-DF2 force constants of an adsorbate by finite differences in our DFT code (129 atoms): 1,212 s on 16 vCPUs (Intel Xeon)."]}